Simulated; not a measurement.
{"material": "amorphous SiO₂/largely crystalline HfO₂ with an oxide layer of 75% Dy and 25% Ca", "family": "dipole layers between amorphous silica and largely crystalline hafnia", "design": {"dopant": "Ca", "codopant": "Dy", "share": 75}, "added_cations_1e14_per_cm2": {"Ca": 1.81, "Dy": 5.44}, "method": "Learned potentials made this structure. NEP89 quenched the two films, and PET-MAD relaxed them, and then, with every mass set to 25 u, melted the middle of the stack at 5000 K, held it at 3200 K for 4.5 ps, cooled it to 1400 K in 9 ps and then to 100 K, and relaxed it. r²SCAN in our DFT code at 500 eV (PAW, Γ point, dipole correction) then relaxed it for up to 12 steps, towards 0.12 eV/Å. Atoms tagged 0 stayed where the potentials put them, and those tagged 2 moved as one body. The undoped stacks' and crystalline oxides' values were calculated beforehand in our DFT code, with the same PAW files. A threshold shift is the vacuum step of a blank, which is the same stack with a layer of HfO₂, less this stack's. The learned potential is poor for open 4f shells, so it melted Y in place of Dy, and only the DFT relaxation tells the two apart. There Dy is trivalent, with its 4f electrons held in the core, so their levels are left out of the gap.", "check_against_measurements": "This method missed its check: for six elements, differences between mean shifts were 0.32 V off, where 0.25 was allowed and predicting no change gives 0.44. That supports a large change's direction, and not its size. The other quantities are unchecked. No measured shift was compared for Ca. Measured with Dy alone, in other stacks: about −0.25 V from a 1 nm cap, of which an unknown share reached the interface (Van Elshocht et al., Journal of Vacuum Science and Technology B 27, 209, 2009).", "limits": "There is no silicon channel, gate metal or fixed charge, and the layer was put at the interface by hand. The potentials have no explicit long-range electrostatics. PET-MAD's energies favour large dipoles more than r²SCAN's do, so it probably exaggerates differences between layers. The slab's free faces can set its gap. The melt's height is fixed by an assumed volume for each oxide, which the added thickness mostly repeats.", "note": "This is one small glass. Its step scatters from glass to glass by 0.6 to 1.2 V, depending on the layer, so only the mean of many is a prediction. A state's shares are as our DFT code divides it among the atoms, and another division would give other shares.", "caution": "Some of these results are doubtful; see the notes after them.", "zero_of_the_shifts": "The blank only adds HfO₂ to HfO₂, which should shift nothing, yet its vacuum step lies 0.26 ± 0.05 V from that of the stack with no layer, for an unknown cause. So the zero of these shifts is unsure by about that much, and those from the blank were mostly more negative than the measured ones.", "threshold_shift_of_all_cells_V": {"mean": -0.595, "standard_error": 0.078, "cells": 128, "mean_from_the_stack_with_no_layer": -0.33}, "r2SCAN": {"vacuum_step_hafnia_less_silica_eV": 1.327, "slab_gap_eV": 2.731, "highest_filled_state_shares": {"O": 0.95, "Si": 0.0, "Hf": 0.05, "Ca": 0.0, "Dy": 0.0}, "lowest_empty_state_shares": {"O": 0.71, "Si": 0.23, "Hf": 0.01, "Ca": 0.03, "Dy": 0.03}, "threshold_shift_V": -2.665, "largest_force_left_eV_per_angstrom": 0.109, "dopants": {"Ca": {"effective_coordination_number": 4.13, "oxygen_bond_angstrom": 2.362, "share_of_its_oxygens_on_Si": 0.78, "share_of_its_oxygens_on_Hf": 0.22}, "Dy": {"effective_coordination_number": 5.08, "oxygen_bond_angstrom": 2.259, "share_of_its_oxygens_on_Si": 0.54, "share_of_its_oxygens_on_Hf": 0.54}}, "Si_O_Si_bridges": 40, "oxygens_on_one_Si": 16, "O_O_bonds": 0}, "structure_from_the_learned_potentials": {"cell_angstrom": [10.5, 10.5, 30.0], "elements": "O Si O O O O Si O O O Si O O O Si O O Si O Si O Si O O O Si O Si Si O Si Si O O O O Si O O O O O Si O O O O O Si Si Si Si O O O O O O O O Si O O Si Si Si O O Si O Si O Hf O O O Hf Hf Hf O O O Hf Hf O O O Hf Hf O O Hf O O O O Hf O O Hf Hf Hf O O O O O O Hf O Hf O O O O O Hf O Hf Hf O Hf O Hf O O O O O O Hf O Hf O O O O O Hf Hf O O O O O Ca O Dy Dy O O O O Dy O O Ca Dy O Dy O O Dy", "tags": "1010111101100101101110101000101111011100001000010010101001000001011011002222222111221221121211111221122211222111212121212121212122112212121112111111111111111111111", "positions_angstrom": [[6.089, 10.398, 11.062], [9.276, 6.598, 9.215], [10.215, 0.679, 12.785], [2.996, 5.014, 5.498], [9.966, 1.857, 10.462], [5.261, 3.87, 12.445], [9.888, 5.155, 16.393], [8.66, 10.275, 10.89], [1.563, 6.036, 7.229], [8.919, 6.461, 10.798], [10.191, 0.443, 11.234], [9.256, 2.443, 7.783], [2.486, 1.594, 9.222], [5.08, 9.208, 13.083], [8.118, 1.306, 7.672], [5.113, 1.432, 13.069], [3.655, 3.853, 18.692], [5.619, 5.34, 8.769], [1.736, 2.8, 11.539], [2.593, 0.269, 10.189], [3.782, 3.557, 15.138], [3.418, 9.474, 7.752], [0.766, 6.429, 12.255], [8.483, 7.932, 8.697], [1.186, 1.826, 14.798], [4.455, 5.193, 6.201], [5.246, 6.572, 5.839], [1.819, 4.564, 6.566], [4.896, 0.018, 12.228], [4.248, 5.209, 7.859], [0.402, 1.077, 16.026], [0.479, 3.122, 10.627], [5.972, 2.151, 16.878], [10.033, 4.176, 11.538], [0.328, 7.123, 9.162], [6.823, 5.857, 15.08], [8.154, 6.538, 14.516], [3.303, 5.549, 11.846], [0.644, 3.569, 9.07], [4.739, 2.2, 7.915], [10.146, 8.079, 6.787], [4.772, 8.794, 7.176], [9.82, 5.723, 11.976], [6.522, 4.073, 8.25], [7.016, 1.912, 6.638], [3.622, 9.763, 9.355], [6.17, 6.789, 8.297], [3.41, 0.4, 11.619], [5.922, 2.996, 7.159], [5.887, 7.631, 6.924], [7.392, 0.817, 10.622], [8.675, 8.676, 7.271], [6.829, 7.48, 18.308], [8.685, 10.321, 7.32], [1.063, 10.278, 10.567], [0.257, 4.085, 6.462], [2.465, 3.141, 7.087], [8.795, 5.78, 13.204], [2.119, 8.528, 7.605], [7.323, 1.287, 9.086], [10.026, 3.853, 7.916], [3.101, 0.407, 7.019], [5.366, 3.873, 5.899], [4.933, 5.384, 11.864], [0.922, 7.451, 7.668], [6.243, 2.622, 12.839], [5.652, 6.565, 12.635], [9.201, 5.213, 8.316], [2.149, 5.872, 12.945], [5.445, 5.337, 10.336], [3.167, 1.871, 7.767], [7.318, 8.254, 6.433], [9.778, 2.385, 22.972], [8.423, 9.389, 24.433], [3.172, 5.885, 24.443], [8.423, 5.884, 24.434], [9.791, 5.884, 22.966], [7.121, 4.132, 24.072], [9.79, 9.386, 22.964], [9.609, 6.258, 20.668], [4.378, 0.384, 18.602], [4.272, 9.395, 20.916], [1.876, 7.634, 24.073], [7.128, 7.635, 24.064], [1.778, 6.077, 20.411], [8.364, 0.649, 22.482], [5.973, 2.387, 24.501], [2.722, 5.174, 15.627], [8.099, 7.637, 20.218], [3.114, 4.127, 22.492], [9.353, 6.587, 15.635], [1.868, 0.637, 24.08], [0.879, 4.127, 19.252], [1.737, 9.348, 20.787], [4.278, 7.839, 18.791], [7.083, 1.816, 19.302], [5.903, 9.277, 18.207], [0.72, 2.385, 24.502], [5.643, 4.132, 22.688], [5.242, 2.524, 18.761], [2.678, 4.213, 20.372], [4.538, 5.885, 22.97], [0.395, 4.132, 22.689], [5.983, 5.89, 24.492], [0.194, 2.132, 17.242], [9.609, 2.146, 20.784], [3.127, 7.637, 22.488], [5.642, 0.639, 22.688], [4.526, 2.386, 22.979], [1.934, 2.27, 20.622], [3.163, 0.553, 20.414], [4.217, 5.856, 20.706], [5.984, 9.383, 24.494], [0.92, 10.068, 16.386], [5.653, 7.636, 22.676], [1.698, 0.434, 18.844], [7.121, 0.638, 24.071], [6.107, 4.376, 18.176], [4.538, 9.387, 22.972], [0.315, 9.414, 19.372], [3.164, 2.388, 24.461], [2.996, 7.732, 20.392], [8.365, 4.126, 22.484], [0.441, 2.182, 19.288], [0.731, 5.888, 24.496], [1.61, 7.962, 18.589], [3.172, 9.388, 24.444], [4.489, 2.216, 20.721], [0.394, 0.639, 22.689], [3.113, 0.649, 22.493], [5.551, 6.067, 19.091], [9.33, 0.895, 15.478], [1.87, 4.132, 24.079], [8.415, 2.387, 24.452], [9.541, 7.942, 18.614], [0.405, 7.636, 22.679], [7.014, 9.492, 19.983], [8.378, 7.637, 22.479], [8.197, 0.625, 20.434], [0.208, 6.097, 19.069], [9.461, 9.374, 20.877], [0.73, 9.382, 24.495], [4.72, 8.988, 16.39], [4.386, 5.968, 16.261], [6.823, 6.194, 20.521], [9.087, 8.866, 16.371], [9.438, 3.954, 15.436], [5.175, 7.568, 14.799], [9.416, 2.442, 13.884], [7.352, 10.039, 17.105], [1.747, 4.529, 13.78], [7.142, 2.906, 14.119], [9.482, 0.472, 18.816], [8.03, 1.556, 17.232], [7.719, 8.065, 14.181], [2.847, 6.719, 14.17], [7.049, 8.241, 12.002], [5.808, 4.12, 15.954], [9.308, 5.146, 17.876], [2.859, 9.453, 17.394], [1.004, 5.456, 16.618], [7.28, 2.094, 11.658], [2.723, 2.513, 13.459]]}, "structure_after_r2SCAN": {"cell_angstrom": [10.5, 10.5, 30.0], "elements": "O Si O O O O Si O O O Si O O O Si O O Si O Si O Si O O O Si O Si Si O Si Si O O O O Si O O O O O Si O O O O O Si Si Si Si O O O O O O O O Si O O Si Si Si O O Si O Si O Hf O O O Hf Hf Hf O O O Hf Hf O O O Hf Hf O O Hf O O O O Hf O O Hf Hf Hf O O O O O O Hf O Hf O O O O O Hf O Hf Hf O Hf O Hf O O O O O O Hf O Hf O O O O O Hf Hf O O O O O Ca O Dy Dy O O O O Dy O O Ca Dy O Dy O O Dy", "tags": "1010111101100101101110101000101111011100001000010010101001000001011011002222222111221221121211111221122211222111212121212121212122112212121112111111111111111111111", "positions_angstrom": [[6.103, 10.342, 11.02], [9.276, 6.598, 9.215], [10.207, 0.601, 12.719], [2.996, 5.014, 5.498], [10.0, 1.782, 10.378], [5.348, 3.784, 12.4], [9.998, 5.058, 16.389], [8.681, 10.21, 10.803], [1.563, 6.036, 7.229], [8.959, 6.42, 10.796], [10.201, 0.38, 11.174], [9.256, 2.443, 7.783], [2.486, 1.594, 9.222], [5.106, 9.13, 13.042], [8.118, 1.306, 7.672], [5.189, 1.354, 13.046], [3.845, 3.647, 18.61], [5.619, 5.34, 8.769], [1.734, 2.703, 11.513], [2.6, 0.265, 10.197], [3.881, 3.425, 15.072], [3.418, 9.474, 7.752], [0.816, 6.31, 12.229], [8.483, 7.932, 8.697], [1.31, 1.662, 14.7], [4.455, 5.193, 6.201], [5.246, 6.572, 5.839], [1.819, 4.564, 6.566], [4.929, -0.049, 12.207], [4.248, 5.209, 7.859], [0.582, 0.921, 15.972], [0.484, 3.056, 10.612], [6.152, 1.997, 16.825], [10.026, 4.096, 11.495], [0.328, 7.123, 9.162], [6.916, 5.723, 15.095], [8.224, 6.423, 14.52], [3.348, 5.427, 11.829], [0.644, 3.569, 9.07], [4.739, 2.2, 7.915], [10.146, 8.079, 6.787], [4.772, 8.794, 7.176], [9.853, 5.635, 11.962], [6.522, 4.073, 8.25], [7.016, 1.912, 6.638], [3.622, 9.763, 9.355], [6.17, 6.789, 8.297], [3.439, 0.377, 11.616], [5.922, 2.996, 7.159], [5.887, 7.631, 6.924], [7.413, 0.754, 10.603], [8.675, 8.676, 7.271], [7.061, 7.327, 18.222], [8.685, 10.321, 7.32], [1.087, 10.222, 10.522], [0.257, 4.085, 6.462], [2.465, 3.141, 7.087], [8.844, 5.675, 13.193], [2.119, 8.528, 7.605], [7.323, 1.287, 9.086], [10.026, 3.853, 7.916], [3.101, 0.407, 7.019], [5.366, 3.873, 5.899], [4.977, 5.3, 11.868], [0.922, 7.451, 7.668], [6.321, 2.543, 12.83], [5.7, 6.468, 12.643], [9.201, 5.213, 8.316], [2.196, 5.753, 12.938], [5.463, 5.318, 10.325], [3.167, 1.871, 7.767], [7.318, 8.254, 6.433], [10.037, 2.225, 22.923], [8.682, 9.229, 24.383], [3.431, 5.725, 24.393], [8.682, 5.724, 24.385], [10.05, 5.724, 22.916], [7.38, 3.972, 24.022], [10.049, 9.226, 22.914], [9.871, 6.106, 20.619], [4.586, 0.243, 18.553], [4.521, 9.245, 20.84], [2.135, 7.475, 24.023], [7.387, 7.476, 24.014], [2.023, 5.921, 20.356], [8.623, 0.489, 22.433], [6.232, 2.227, 24.451], [2.825, 5.031, 15.602], [8.363, 7.473, 20.214], [3.373, 3.967, 22.442], [9.449, 6.474, 15.608], [2.127, 0.477, 24.03], [1.122, 3.981, 19.173], [1.985, 9.195, 20.736], [4.521, 7.675, 18.746], [7.29, 1.647, 19.267], [6.109, 9.11, 18.245], [0.979, 2.225, 24.452], [5.902, 3.973, 22.638], [5.443, 2.346, 18.728], [2.921, 4.052, 20.323], [4.797, 5.725, 22.92], [0.654, 3.973, 22.64], [6.242, 5.73, 24.443], [0.435, 1.988, 17.177], [9.844, 1.978, 20.712], [3.386, 7.477, 22.439], [5.901, 0.479, 22.638], [4.785, 2.226, 22.93], [2.151, 2.122, 20.578], [3.382, 0.405, 20.383], [4.463, 5.68, 20.637], [6.243, 9.224, 24.444], [1.129, 9.929, 16.323], [5.912, 7.477, 22.626], [1.92, 0.294, 18.803], [7.38, 0.478, 24.022], [6.299, 4.224, 18.117], [4.797, 9.227, 22.922], [0.556, 9.274, 19.337], [3.423, 2.228, 24.411], [3.245, 7.571, 20.353], [8.624, 3.966, 22.434], [0.677, 2.044, 19.233], [0.99, 5.729, 24.447], [1.855, 7.822, 18.544], [3.431, 9.228, 24.394], [4.711, 2.07, 20.673], [0.653, 0.48, 22.639], [3.372, 0.489, 22.444], [5.814, 5.92, 19.05], [9.496, 0.764, 15.453], [2.129, 3.972, 24.029], [8.674, 2.227, 24.402], [9.782, 7.799, 18.583], [0.664, 7.476, 22.63], [7.266, 9.319, 19.954], [8.637, 7.477, 22.429], [8.443, 0.468, 20.397], [0.464, 5.95, 19.026], [9.712, 9.237, 20.831], [0.989, 9.222, 24.446], [4.907, 8.857, 16.354], [4.475, 5.828, 16.215], [7.081, 6.041, 20.472], [9.238, 8.696, 16.464], [9.57, 3.848, 15.43], [5.283, 7.423, 14.825], [9.509, 2.328, 13.917], [7.516, 9.901, 17.096], [1.806, 4.399, 13.754], [7.226, 2.814, 14.102], [9.693, 0.309, 18.738], [8.206, 1.396, 17.223], [7.756, 7.934, 14.168], [2.912, 6.592, 14.149], [7.05, 8.174, 12.055], [5.906, 3.968, 15.946], [9.461, 5.036, 17.88], [3.07, 9.336, 17.362], [1.114, 5.376, 16.582], [7.34, 2.015, 11.641], [2.815, 2.41, 13.417]]}, "notes_on_the_results": {"known_limit": "Where our DFT code holds a lanthanide's 4f shell in the core, it uses pslibrary's PAW files with an added f projector. That projector was set by agreement with VASP, so a repeat in VASP isn't wholly independent. "}, "run_times": ["melt and quench of 2 cells with the learned potential PET-MAD, 64 runs (163 atoms): 2,611 to 8,496 s each on 4 vCPUs (AMD EPYC, Intel Xeon).", "r²SCAN relaxation in our DFT code, 128 runs (163 atoms): 133 to 1,072 s each on 16 vCPUs (AMD EPYC, Intel Xeon).", "HSE06 single point in our DFT code, 4 runs (163 atoms): 507 to 1,267 s each on 16 vCPUs (AMD EPYC, Intel Xeon)."]}